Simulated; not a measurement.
{"material": "ErGa₂ on 3C-SiC(110)", "family": "contacts to silicon carbide", "design": {"semiconductor": "3C-SiC", "face": "(110)", "contact": "ErGa2"}, "name": "ErGa₂ on 3C-SiC(110)", "semiconductor": "3C-SiC", "semiconductor_face": "(110)", "contact": "ErGa2", "contact_structure": "relaxed from COD 1525485", "contact_space_group": "P6/mmm", "spin": "none, so any magnetic order is left out", "terminating_element": null, "segregated_element": null, "method": "Periodic cells of alternating semiconductor and contact, each with two interfaces and its own orientation of the contact, which takes the strain. The learned potential PET-MAD chose each cell's endings and arrangement. Our DFT code then relaxed all but the semiconductor's middle in r²SCAN (PAW, 480 eV). A barrier joins r²SCAN's Fermi level to the bulk's HSE06 band edges through the electrostatic potential in that middle, with spin–orbit coupling in the valence edge. It and the interface energy are means of the cell's two interfaces. The interface energy is against the bulk semiconductor and the strained contact, whose strain energy is the learned potential's, at the chemical potentials given, which are in the middle of any range that is left free, and against the pure element for any added atoms. That with no reservoir has each cell at the potentials that favour it least, of those that the two crystals allow. A relaxation has settled once its forces are under 0.12 eV/Å and the next step promises under 0.03 eV, or once they are under 0.35 eV/Å and two steps have gained under 0.03 eV.", "check_against_measurements": {"summary": "This method failed its comparison with measurements on such contacts. Against 8 published barriers of cleanly laid or reacted contacts on bare 6H-SiC, it was 0.39 eV off (root mean square), and 0.18 eV too high on average. Seven more, on oxygen-covered 3C-SiC, were 0.71 eV too low. Over all 15, the difference between two contacts was 0.51 eV off, which is worse than the 0.41 eV of predicting none, and had the right sign in only 12 of 23 pairs that differ by 0.2 eV or more. Most compounds, and interface energies, are unchecked. The calculated gaps are 0.11 to 0.14 eV under the measured ones in Hara's thesis (Kyoto University). So these values are this method's, and aren't known to be a real contact's.", "properties": {}}, "known_limit": "Where our DFT code holds a lanthanide's 4f shell in the core, it uses pslibrary's PAW files with an added f projector. That projector was set by agreement with VASP, so a repeat in VASP isn't wholly independent.", "notes": ["with one cell, the barrier is that of the arrangement found, and another search could give a different one", "the 4f electrons of Er are held in the core, as for a trivalent atom", "every interface is clean and at 0 K; the search lets the outer 3 to 4 Å of each crystal mix, which for a reactive metal can take up most or all of the contact, as that may be only 11 Å thick", "the search is short and can miss the lowest arrangement, and the barriers have no image lowering or band bending", "the k-mesh is shifted to leave out the zone's centre, so states at a band's very edge aren't sampled; a negative barrier means that the Fermi level lies in the band, and its size is rough", "VASP supplied the band edges' small steps from the k-mesh to the true extrema, and the spin–orbit shift", "the learned potential was given Y in place of Er"], "electron_barrier_eV": 0.74, "hole_barrier_eV": 1.48, "hse06_band_gap_eV": 2.22, "interface_energy_J_per_m2": 2.04, "interface_energy_with_no_reservoir_J_per_m2": 2.2, "values_are": "means over the cells", "cells_without_a_result": 0, "barrier_standard_error_eV": 0.27, "barrier_standard_error_is": "from the 0.27 eV by which such a contact's cells usually scatter", "chemical_potentials_against_the_elements_eV": {"Si": -0.36, "C": -0.36, "Er": -1.1, "Ga": -0.55}, "cells": [{"contact_face": "(10-10)", "contact_strains_percent": [6.4, -0.2], "area_angstrom2": 53.6, "formula": "C48Er12Ga22Si48", "electron_barrier_eV": 0.74, "hole_barrier_eV": 1.48, "interface_energy_J_per_m2": 2.04, "k_mesh": [6, 4, 1], "largest_force_eV_per_angstrom": 0.061, "relaxation_settled": true, "thickest_mixed_layer_angstrom": 0.0, "contact_atoms": 34, "contact_atoms_over_3.6_angstrom_from_the_semiconductors": 22, "structure_from_the_learned_potential": {"lattice_angstrom": [[-6.157, 0.0, 0.0], [-3.079, -8.707, 0.0], [3.096, 0.73, 32.685]], "species": ["Ga", "Ga", "Ga", "Er", "Er", "Er", "Ga", "Ga", "C", "C", "Si", "Si", "C", "C", "Si", "Si", "Si", "C", "C", "Si", "Si", "Si", "C", "C", "Si", "C", "Si", "C", "Si", "C", "Si", "C", "Si", "C", "Si", "C", "Si", "C", "Si", "C", "Si", "C", "Si", "C", "Si", "C", "Si", "C", "Si", "C", "Si", "C", "Si", "C", "Si", "C", "Si", "C", "Si", "C", "Si", "C", "Si", "C", "Si", "C", "Si", "C", "Si", "C", "Si", "C", "Si", "C", "Si", "C", "Si", "C", "Si", "C", "Si", "C", "Si", "C", "Si", "C", "Si", "C", "C", "C", "Si", "Si", "Si", "C", "C", "Si", "Si", "Si", "C", "C", "Si", "Si", "C", "C", "Ga", "Ga", "Er", "Er", "Er", "Ga", "Ga", "Ga", "Ga", "Ga", "Ga", "Er", "Er", "Er", "Ga", "Ga", "Ga", "Ga", "Ga", "Ga", "Er", "Er", "Er", "Ga", "Ga", "Ga"], "cartesian_positions_angstrom": [[-3.031, -3.402, -12.186], [-5.943, -0.582, -12.102], [-6.154, -6.233, -12.095], [-3.101, -6.225, -11.262], [-2.989, -0.14, -10.808], [-6.189, -3.61, -10.682], [-3.018, -8.509, -9.78], [-3.077, -3.702, -9.76], [-6.159, -5.419, -8.572], [-3.078, -5.395, -8.53], [-7.696, -6.48, -8.505], [-4.621, -6.469, -8.499], [-3.077, -0.99, -8.469], [-6.155, -1.221, -8.429], [-1.636, -2.153, -8.397], [-4.52, -2.153, -8.396], [-6.158, -4.374, -6.984], [-4.599, -7.606, -6.959], [-7.716, -7.606, -6.956], [-6.158, -8.666, -6.96], [-3.078, -4.369, -6.916], [-9.236, -8.729, -6.916], [-1.548, -3.285, -6.898], [-4.609, -3.287, -6.896], [-7.696, -6.53, -5.394], [-6.158, -1.09, -5.378], [-4.618, -6.529, -5.394], [-3.078, -1.07, -5.4], [-4.613, -2.174, -5.378], [-6.158, -5.444, -5.406], [-1.544, -2.174, -5.379], [-3.079, -5.453, -5.386], [-6.157, -4.354, -3.848], [-7.696, -7.619, -3.848], [-3.079, -4.354, -3.848], [-4.618, -7.619, -3.848], [-3.079, 0.0, -3.848], [-4.618, -3.265, -3.848], [0.0, 0.0, -3.848], [-1.539, -3.265, -3.848], [-4.618, -2.177, -2.309], [-6.157, -5.442, -2.309], [-1.539, -2.177, -2.309], [-3.079, -5.442, -2.309], [-4.618, -6.531, -2.309], [-3.079, -1.088, -2.309], [-7.696, -6.531, -2.309], [-6.157, -1.088, -2.309], [-3.079, 0.0, -0.77], [-4.618, -3.265, -0.77], [0.0, 0.0, -0.77], [-1.539, -3.265, -0.77], [-3.079, -4.354, -0.77], [-4.618, -7.619, -0.77], [-6.157, -4.354, -0.77], [-7.696, -7.619, -0.77], [-4.618, -6.531, 0.77], [-3.079, -1.088, 0.77], [-7.696, -6.531, 0.77], [-6.157, -1.088, 0.77], [-1.539, -2.177, 0.77], [-3.079, -5.442, 0.77], [-4.618, -2.177, 0.77], [-6.157, -5.442, 0.77], [-3.079, -4.354, 2.309], [-4.618, -7.619, 2.309], [-6.157, -4.354, 2.309], [-7.696, -7.619, 2.309], [0.0, 0.0, 2.309], [-1.539, -3.265, 2.309], [-3.079, 0.0, 2.309], [-4.618, -3.265, 2.309], [-1.539, -2.177, 3.848], [-3.079, -5.442, 3.848], [-4.618, -2.177, 3.848], [-6.157, -5.442, 3.848], [-7.696, -6.531, 3.848], [-6.157, -1.088, 3.848], [-4.618, -6.531, 3.848], [-3.079, -1.088, 3.848], [0.006, 0.002, 5.38], [-1.54, -3.268, 5.405], [-3.084, 0.002, 5.38], [-4.618, -3.278, 5.385], [-6.157, -4.353, 5.395], [-7.696, -7.6, 5.399], [-3.078, -4.354, 5.396], [-4.618, -7.623, 5.376], [-6.148, -1.112, 6.896], [-3.087, -1.11, 6.898], [-4.617, -6.556, 6.917], [-4.617, -2.193, 6.916], [-7.698, -6.491, 6.962], [-6.137, -5.432, 6.957], [-3.099, -5.431, 6.957], [-1.54, -2.2, 6.986], [-9.138, -8.688, 8.397], [-6.254, -8.687, 8.399], [-4.616, -7.756, 8.43], [-7.696, -7.525, 8.468], [-6.16, -4.295, 8.496], [-3.078, -4.307, 8.508], [-4.618, -3.222, 8.528], [-1.542, -3.248, 8.571], [-4.616, -1.535, 9.759], [-4.554, -6.337, 9.783], [-1.564, -1.433, 10.687], [-7.602, -6.662, 10.806], [-4.641, -4.05, 11.262], [-1.516, -4.05, 12.101], [-4.395, -7.12, 12.108], [-4.573, -1.224, 12.179], [-3.061, -5.483, 13.397], [-6.268, -2.527, 13.397], [-6.204, -8.312, 13.234], [-3.016, -8.398, 14.539], [-6.114, -5.485, 14.552], [-3.078, -2.618, 14.555], [-3.0, -5.544, 15.784], [-6.088, -2.577, 15.798], [-6.12, -8.428, 15.684], [-4.591, -6.984, 16.883], [-1.514, -4.022, 16.912], [-4.537, -1.139, 16.995], [-1.491, -1.137, 18.143], [-7.64, -6.934, 18.14], [-4.595, -4.065, 18.118], [-4.587, -6.94, 19.276], [-1.642, -3.978, 19.308], [-4.653, -1.039, 19.445]]}, "structure_relaxed_in_r2scan": {"lattice_angstrom": [[-6.157, 0.0, 0.0], [-3.079, -8.707, 0.0], [3.097, 0.771, 32.499]], "species": ["Ga", "Ga", "Ga", "Er", "Er", "Er", "Ga", "Ga", "C", "C", "Si", "Si", "C", "C", "Si", "Si", "Si", "C", "C", "Si", "Si", "Si", "C", "C", "Si", "C", "Si", "C", "Si", "C", "Si", "C", "Si", "C", "Si", "C", "Si", "C", "Si", "C", "Si", "C", "Si", "C", "Si", "C", "Si", "C", "Si", "C", "Si", "C", "Si", "C", "Si", "C", "Si", "C", "Si", "C", "Si", "C", "Si", "C", "Si", "C", "Si", "C", "Si", "C", "Si", "C", "Si", "C", "Si", "C", "Si", "C", "Si", "C", "Si", "C", "Si", "C", "Si", "C", "Si", "C", "C", "C", "Si", "Si", "Si", "C", "C", "Si", "Si", "Si", "C", "C", "Si", "Si", "C", "C", "Ga", "Ga", "Er", "Er", "Er", "Ga", "Ga", "Ga", "Ga", "Ga", "Ga", "Er", "Er", "Er", "Ga", "Ga", "Ga", "Ga", "Ga", "Ga", "Er", "Er", "Er", "Ga", "Ga", "Ga"], "cartesian_positions_angstrom": [[-2.959, -3.592, -12.212], [-5.976, -0.698, -12.043], [-6.142, -6.387, -12.006], [-3.102, -6.294, -11.154], [-3.048, -0.418, -10.837], [-6.172, -3.781, -10.586], [-3.057, -8.539, -9.745], [-3.078, -3.696, -9.784], [-6.157, -5.426, -8.596], [-3.078, -5.38, -8.568], [-7.699, -6.496, -8.519], [-4.616, -6.493, -8.51], [-3.082, -1.004, -8.47], [-6.161, -1.219, -8.392], [-1.625, -2.157, -8.395], [-4.539, -2.158, -8.401], [-6.157, -4.385, -6.987], [-4.598, -7.603, -6.953], [-7.718, -7.603, -6.954], [-6.159, -8.666, -6.961], [-3.08, -4.372, -6.925], [-9.237, -8.732, -6.903], [-1.547, -3.295, -6.898], [-4.611, -3.294, -6.9], [-7.697, -6.531, -5.395], [-6.157, -1.093, -5.37], [-4.618, -6.53, -5.394], [-3.079, -1.072, -5.402], [-4.614, -2.18, -5.383], [-6.158, -5.444, -5.406], [-1.543, -2.179, -5.381], [-3.078, -5.452, -5.39], [-6.157, -4.354, -3.848], [-7.696, -7.619, -3.848], [-3.079, -4.354, -3.848], [-4.618, -7.619, -3.848], [-3.079, 0.0, -3.848], [-4.618, -3.265, -3.848], [0.0, 0.0, -3.848], [-1.539, -3.265, -3.848], [-4.618, -2.177, -2.309], [-6.157, -5.442, -2.309], [-1.539, -2.177, -2.309], [-3.079, -5.442, -2.309], [-4.618, -6.531, -2.309], [-3.079, -1.088, -2.309], [-7.696, -6.531, -2.309], [-6.157, -1.088, -2.309], [-3.079, 0.0, -0.77], [-4.618, -3.265, -0.77], [0.0, 0.0, -0.77], [-1.539, -3.265, -0.77], [-3.079, -4.354, -0.77], [-4.618, -7.619, -0.77], [-6.157, -4.354, -0.77], [-7.696, -7.619, -0.77], [-4.618, -6.531, 0.77], [-3.079, -1.088, 0.77], [-7.696, -6.531, 0.77], [-6.157, -1.088, 0.77], [-1.539, -2.177, 0.77], [-3.079, -5.442, 0.77], [-4.618, -2.177, 0.77], [-6.157, -5.442, 0.77], [-3.079, -4.354, 2.309], [-4.618, -7.619, 2.309], [-6.157, -4.354, 2.309], [-7.696, -7.619, 2.309], [0.0, 0.0, 2.309], [-1.539, -3.265, 2.309], [-3.079, 0.0, 2.309], [-4.618, -3.265, 2.309], [-1.539, -2.177, 3.848], [-3.079, -5.442, 3.848], [-4.618, -2.177, 3.848], [-6.157, -5.442, 3.848], [-7.696, -6.531, 3.848], [-6.157, -1.088, 3.848], [-4.618, -6.531, 3.848], [-3.079, -1.088, 3.848], [0.004, -0.004, 5.383], [-1.54, -3.27, 5.403], [-3.081, -0.001, 5.38], [-4.618, -3.276, 5.388], [-6.157, -4.355, 5.394], [-7.697, -7.604, 5.401], [-3.079, -4.356, 5.396], [-4.617, -7.624, 5.37], [-6.15, -1.117, 6.9], [-3.085, -1.115, 6.896], [-4.619, -6.556, 6.904], [-4.617, -2.193, 6.922], [-7.697, -6.49, 6.959], [-6.137, -5.427, 6.954], [-3.1, -5.428, 6.956], [-1.54, -2.206, 6.98], [-9.151, -8.688, 8.402], [-6.244, -8.686, 8.393], [-4.619, -7.75, 8.398], [-7.698, -7.53, 8.472], [-6.156, -4.315, 8.508], [-3.078, -4.316, 8.513], [-4.616, -3.206, 8.562], [-1.539, -3.245, 8.589], [-4.608, -1.518, 9.773], [-4.588, -6.36, 9.75], [-1.534, -1.595, 10.569], [-7.642, -6.893, 10.836], [-4.647, -4.097, 11.154], [-1.484, -4.173, 12.029], [-4.432, -7.199, 12.061], [-4.475, -1.402, 12.194], [-3.05, -5.574, 13.29], [-6.304, -2.582, 13.295], [-6.241, -8.364, 13.193], [-2.996, -8.48, 14.461], [-6.089, -5.563, 14.483], [-3.034, -2.707, 14.516], [-3.042, -5.574, 15.691], [-6.094, -2.65, 15.701], [-6.098, -8.517, 15.625], [-4.594, -7.043, 16.789], [-1.481, -4.12, 16.812], [-4.543, -1.22, 16.872], [-1.482, -1.222, 18.042], [-7.623, -7.004, 18.025], [-4.568, -4.155, 17.978], [-4.59, -7.023, 19.19], [-1.688, -4.044, 19.221], [-4.686, -1.081, 19.305]]}}], "notes_on_the_results": {"notes": ["the search could add or remove atoms at the chemical potentials given, as if from a reservoir, and the interface energy includes what that gained; had the two crystals been their only source, with pure elements left over, the same cells would give 2.20 J/m², or less if those elements reacted in turn"]}, "run_times": ["structure search with the learned potential PET-MAD (130 atoms): 780 s on 16 vCPUs (AMD EPYC).", "r²SCAN relaxation in our DFT code (130 atoms): 211 s on 16 vCPUs (Intel Xeon).", "r²SCAN single point in our DFT code (130 atoms): 614 s on 16 vCPUs (Intel Xeon)."]}